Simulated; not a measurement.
{"formula": "Cu2(SeH)Se", "space_group": "C2/m", "property": "plasma frequency and Fermi velocity", "method": {"name": "r²SCAN+rVV10", "program": "The DFT code and BoltzTraP2 26.3.1", "known_error": "In our tests on 28 metals, its plasma frequencies missed the measured ones by 13% in the median and were mostly too high, most of all in the magnets Fe and FeSn, at 1.7 and 2.6 times the measured."}, "notes": ["BoltzTraP2 interpolated the bands from 914 irreducible k-points. The sums over the Fermi surface are at 300 K, without spin–orbit coupling. The plasma frequency is Drude's, unscreened. All electrons are taken to have one mean free path λ, which isn't calculated. Correlations that make electrons heavier are left out."], "caution": "The crystal's structure or ground state is in some doubt; see the notes after the results.", "structure": {"cell": {"a": 14.426, "b": 4, "c": 6.469, "beta": 114.24}, "sites": [["Cu", "4i", 0.0553, 0, 0.3825], ["Cu", "4i", 0.3102, 0, -0.0009], ["H", "4i", 0.2842, 0, 0.5126], ["Se", "4i", 0.1255, 0, 0.7868], ["Se", "4i", 0.3812, 0, 0.7156]], "relaxed_in": "r²SCAN+rVV10", "starting_structure": "a calculated one from the Alexandria database"}, "values": {"plasma_frequency_eV": 2.42, "rms_fermi_velocity_1e5_m_per_s": 2.86, "resistivity_times_mean_free_path_1e-16_ohm_m2": 25.6, "lowest_plasma_frequency_eV": 2.0, "highest_plasma_frequency_eV": 2.89, "resistivity_times_mean_free_path_along_best_axis_1e-16_ohm_m2": 19.6, "resistivity_times_mean_free_path_along_worst_axis_1e-16_ohm_m2": 35.3}, "ground_state": {"method": "r²SCAN+rVV10", "program": "dft", "energy_above_hull_meV_per_atom": 31, "magnetic_order": "none"}, "notes_on_the_results": {"notes": ["The plasma frequency is 2.89 eV along b, 2.28 at 18° from c and 2.00 at 18° from the normal to the bc plane, with a root mean square of 2.42. On their own k-mesh, these sums have 0.46 states per eV and atom at the Fermi level.", "The resistivity times λ is 19.6 × 10⁻¹⁶ Ω m² along b, 26.3 at 17° from c and 35.3 at 17° from the normal to the bc plane, with a harmonic mean of 25.6.", "The remaining notes are on the crystal's structure and ground state.", "The crystal's relaxation moved far from the starting structure.", "The crystal's strongest bonds, judged by their lengths, formed layers before its relaxation, and now form a three-dimensional network."]}, "run_times": {"this_property": ["r²SCAN+rVV10 single point with band energies, 5 runs (10 atoms, 288 k-points): from 12 s (bands at 914 k-points) to 27 s (bands at 320 k-points) on 16 vCPUs, summing to 97 s.", "BoltzTraP2, band interpolation and Boltzmann transport, 3 runs (10 atoms, 5 bands): from 3 s (121 irreducible k-points) to 5 s (914 irreducible k-points) on 4 vCPUs (Intel Xeon), summing to 11 s.", "Together these used 27 vCPU-minutes."]}}